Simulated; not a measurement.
{"material": "amorphous La₂O₃", "defect": "Yb in place of La", "method": "These results are calculated by density functional theory, in the hybrid HSE06 unless a key names another functional. The film is modelled by 6 periodic cells, with no surface, which were chosen from 9 for a low energy and a wide gap. First the learned potential PET-MAD-S 1.6 quenched them from the melt at about 400 K/ps, with springs to keep hot anions from pairing. r²SCAN then aged each by keeping whichever of over 100 local disturbances lowered it, and r²SCAN+rVV10 relaxed it to zero stress. Plain r²SCAN then relaxed its atoms once more. Each site is a random La atom of a cell. The film only relaxes about the defect, and isn't melted or annealed with it, so an impurity that was there during growth may be bonded otherwise. Our plane-wave PAW DFT code relaxed each charge at fixed volume and spin, first in r²SCAN (500 eV) from distorted starts and from the neighbouring charges' structures, and then in HSE06 (450 eV) from the best of those, at Γ. Spin–orbit coupling and zero-point motion are left out. Charged cells have Kumagai and Oba's correction, and vertical levels that of Gake et al., both in our own code, with the film's dielectric constants from perturbation theory in r²SCAN, at Γ in one to three of its cells.", "known_error": "In our tests, mostly on vacancies, H and main-group guests in oxides and nitrides, a site's thermodynamic level in HSE06 moved by 0.05 eV in VASP at the same structures (root mean square), by 0.2 in a cell four times as large, and by 0.2 with 60% more starts, which moved a mean of six sites by 0.1. Most hardly moved, and a few by 1 eV or more. Those starts moved HSE06's vertical levels by 0.4 eV, and formation energies in both HSE06 and r²SCAN by 0.2, apart from two sites in Si₃N₄. Where we compared them, HSE06's gaps of such cells lay from about 1.5 eV under measured ones (SiO₂ and AlN) to about 1 over (Nb₂O₅), so whether a level near an edge is in a real film's gap isn't settled.", "check_against_measurements": "In HSE06, eleven vertical levels in amorphous oxides were 0.9 eV from measured absorption, photoemission and detrapping energies (root mean square), which misses our bar of 0.6, though an absorption also has the attraction that these leave out. The error in a change was 1.2 eV, against 2.1 for predicting none. HSE06's thermodynamic levels in two silicate glasses failed against redox potentials in melts: under 80% of pairs were in order, and changes were worse than predicting none. A melt compensates each charge and these cells don't, and the errors follow the defect's charge, by about 1 eV for each unit.", "warnings": ["Where a relaxed state has an unpaired hole on the film's anions, its spin was only tried parallel to the 4f shell's."], "definitions": "A level is the Fermi level at which two relaxed charges are equal in energy, whatever barrier lies between them. A vertical level keeps the atoms of its first charge, and has no attraction between electron and hole. Each method's edges are its own highest filled and lowest empty levels of the same cell with nothing added. They can be tail states, and they and the film's own traps can lie on the miscoordinated atoms that a fast quench leaves. U is the level at which a charge gains an electron less that at which it loses one. It is given only at sites where every carrier is on or beside the defect, and the spin on the Yb changes in both steps with no bond between anions made or broken, so its mean needn't be the difference of the mean levels. A carrier counts as spread if under about half of it lies in a sphere of 15 atoms' volume. So small a cell can't hold a shallow, hydrogen-like state. A state with no unpaired electron is spin-restricted. Each method has its own state of each charge, which is the lowest that it found, except that one with a spread carrier has to be 0.7 eV lower to count, and one with a carrier trapped elsewhere 0.5 eV. Charges that weren't tried can be lower, as the film itself can trap further carriers. A bond is any contact within 0.45 Å of the covalent radii's sum that no third atom bridges at over 80°. Formation energies have the Fermi level at the method's own valence edge, and exchange atoms with fcc Yb and double hcp La. They leave out what the glass itself gained, where undoing the defect shows a gain. If the Yb held all the change, its formal valence would be the charge plus 3.", "charges_tried": ["+1", "0", "−1"], "sites": 6, "levels": [{"charges": "+1/0", "above_valence_edge_in_hse06_ev": {"mean": 0.63, "standard_deviation": 0.24, "sites": 6}, "below_conduction_edge_in_hse06_ev": {"mean": 4.13, "standard_deviation": 0.34, "sites": 6}, "above_valence_edge_by_site_in_hse06_ev": [0.55, 0.43, 0.75, 0.37, 0.63, 1.03], "above_valence_edge_where_all_carriers_are_on_or_beside_the_defect_in_hse06_ev": {"mean": 0.6, "standard_deviation": 0.26, "sites": 5}, "above_valence_edge_in_r2scan_ev": {"mean": 0.12, "standard_deviation": 0.14, "sites": 6}, "notes_on_hse06": ["At 5 of the 6 sites the spin changes on the atoms beside the Yb, and hardly on the Yb itself.", "At 1 of the 6 sites a carrier lies mainly on the film's atoms beyond the defect's first neighbours at charge +1, in a trap that the film has anyway or that the defect made."]}, {"charges": "0/−1", "above_valence_edge_in_hse06_ev": {"mean": 4.05, "standard_deviation": 0.26, "sites": 6}, "below_conduction_edge_in_hse06_ev": {"mean": 0.71, "standard_deviation": 0.3, "sites": 6}, "above_valence_edge_by_site_in_hse06_ev": [3.66, 4.41, 3.89, 4.21, 4.02, 4.08], "above_valence_edge_in_r2scan_ev": {"mean": 2.75, "standard_deviation": 0.2, "sites": 6}}], "vertical_levels": [{"from_charge": "+1", "to_charge": "0", "above_valence_edge_in_hse06_ev": {"mean": 2.18, "standard_deviation": 0.46, "sites": 5}, "below_conduction_edge_in_hse06_ev": {"mean": 2.59, "standard_deviation": 0.52, "sites": 5}, "above_valence_edge_by_site_in_hse06_ev": [2.45, 1.92, null, 1.54, 2.27, 2.72], "notes_on_hse06": ["At 1 of the 6 sites there is no value, as a carrier lay away from the defect, the orbital nearest the gap wasn't the defect's, the changed state wasn't found on it, or a calculation failed. The mean leaves such sites out."]}, {"from_charge": "0", "to_charge": "+1", "above_valence_edge_in_hse06_ev": {"mean": -0.24, "sites": 1}, "below_conduction_edge_in_hse06_ev": {"mean": 4.87, "sites": 1}, "above_valence_edge_by_site_in_hse06_ev": [null, null, null, null, null, -0.24], "notes_on_hse06": ["At 5 of the 6 sites there is no value, as a carrier lay away from the defect, the orbital nearest the gap wasn't the defect's, the changed state wasn't found on it, or a calculation failed. The mean leaves such sites out.", "At 1 of the 6 sites it lies within the valence band."]}, {"from_charge": "0", "to_charge": "−1", "above_valence_edge_in_hse06_ev": {"mean": 5.21, "standard_deviation": 0.2, "sites": 6}, "below_conduction_edge_in_hse06_ev": {"mean": -0.45, "standard_deviation": 0.26, "sites": 6}, "above_valence_edge_by_site_in_hse06_ev": [4.89, 5.45, 5.1, 5.32, 5.17, 5.34], "notes_on_hse06": ["At 5 of the 6 sites it lies within the conduction band."]}, {"from_charge": "−1", "to_charge": "0", "above_valence_edge_in_hse06_ev": {"mean": 2.71, "standard_deviation": 0.32, "sites": 6}, "below_conduction_edge_in_hse06_ev": {"mean": 2.05, "standard_deviation": 0.34, "sites": 6}, "above_valence_edge_by_site_in_hse06_ev": [2.28, 3.2, 2.5, 2.93, 2.73, 2.62]}], "states_in_hse06": [{"charge": "+1", "sites_by_where_its_carriers_lie": {"on or beside the defect": 5, "some trapped elsewhere in the film": 1}, "sites_where_it_is_the_lowest_of_the_charges_tried_somewhere_in_the_gap": 6, "sites_by_unpaired_electrons": {"2": 6}, "sites_by_element_with_most_spin": {"Yb": 6}, "sites_where_a_start_failed_so_that_the_lowest_state_may_be_missed": 3, "the_guests_spin_and_bonds_are_of": "the 5 of these sites with no carrier elsewhere", "spin_on_the_added_Yb_where_the_state_has_unpaired_electrons": {"mean": 0.98, "standard_deviation": 0.0, "sites": 5}, "bonds_of_the_added_Yb": {"O": {"mean_number": 5.8, "mean_length_angstrom": 2.27}}, "formation_energy_in_r2scan_ev": {"mean": 0.74, "standard_deviation": 0.28, "sites": 6}}, {"charge": "0", "sites_by_where_its_carriers_lie": {"on or beside the defect": 6}, "sites_where_it_is_the_lowest_of_the_charges_tried_somewhere_in_the_gap": 6, "sites_by_unpaired_electrons": {"1": 6}, "sites_by_element_with_most_spin": {"Yb": 6}, "sites_where_a_start_failed_so_that_the_lowest_state_may_be_missed": 2, "spin_on_the_added_Yb_where_the_state_has_unpaired_electrons": {"mean": 0.99, "standard_deviation": 0.0, "sites": 6}, "bonds_of_the_added_Yb": {"O": {"mean_number": 5.5, "mean_length_angstrom": 2.27}}, "formation_energy_in_r2scan_ev": {"mean": 0.86, "standard_deviation": 0.28, "sites": 6}}, {"charge": "−1", "sites_by_where_its_carriers_lie": {"on or beside the defect": 6}, "sites_where_it_is_the_lowest_of_the_charges_tried_somewhere_in_the_gap": 6, "sites_by_unpaired_electrons": {"0": 6}, "bonds_of_the_added_Yb": {"O": {"mean_number": 5.5, "mean_length_angstrom": 2.44}}, "formation_energy_in_r2scan_ev": {"mean": 3.61, "standard_deviation": 0.18, "sites": 6}}], "film": {"cells": 6, "atoms_in_a_cell": {"La": 42, "O": 63}, "atoms_of_all_its_cells_by_number_of_bonds_in_r2scan": {"La": {"5": 21, "6": 139, "7": 86, "8": 6}, "O": {"3": 15, "4": 277, "5": 82, "6": 4}}, "density_in_r2scan_rvv10_g_per_cm3": 6.2, "static_dielectric_constant_in_r2scan": 27.33, "electronic_dielectric_constant_in_r2scan": 4.31, "gap_in_hse06_ev": 4.76, "gap_in_r2scan_ev": 3.74, "cells_found_to_trap_one_hole_stably_with_nothing_added_in_hse06": "6 of 6", "level_of_that_hole_above_valence_edge_in_hse06_ev": {"mean": 0.87, "standard_deviation": 0.08, "sites": 6}, "cells_found_to_trap_one_electron_stably_with_nothing_added_in_hse06": "6 of 6", "level_of_that_electron_above_valence_edge_in_hse06_ev": {"mean": 4.09, "standard_deviation": 0.18, "sites": 6}}, "run_times": ["a batch of r²SCAN relaxations in our DFT code, 81 runs (105 atoms): 15 to 13,183 s each on 16 vCPUs (AMD EPYC).", "a batch of HSE06 relaxations in our DFT code, 48 runs (105 atoms): 52 to 51,424 s each on 16 vCPUs (AMD EPYC).", "a step, with no result as it passed its time limit, 5 runs: 54,004 s each on 16 vCPUs (AMD EPYC).", "a batch of HSE06 single points in our DFT code, 6 runs (105 atoms): 4,645 to 20,825 s each on 16 vCPUs (AMD EPYC)."]}